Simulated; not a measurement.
{"formula": "RbKFe2I8", "space_group": "C2/m", "property": "altermagnetism and spin splitting", "method": {"name": "r²SCAN+U+rVV10 (U = 2.5 eV on Fe)", "program": "dft", "known_error": "Its classing of a given order agreed with a second analysis for all 137 antiferromagnets in our tests, so it is as sure as the calculated order and structure."}, "notes": ["These values belong to the calculated collinear order, which may well not be the real one, and another order would have others.", "The values leave out spin–orbit coupling.", "The remaining notes are on the crystal's structure and ground state.", "In our tests on five chlorides and bromides, the gap in r²SCAN with a U was up to 1.5 eV too narrow.", "With spin–orbit coupling a gap in r²SCAN+U+rVV10 is usually too narrow, so it needn't be nearer the real one than the gap without.", "r²SCAN+U+rVV10 can choose the wrong magnetic order, or give one to a crystal that really has none."], "caution": "The crystal's structure or ground state is in some doubt; see the notes after the results.", "values": {"is_altermagnet": false, "largest_spin_moment_within_a_sphere_μB": 3.83}, "structure": {"cell": {"a": 12.795, "b": 9.469, "c": 9.31, "beta": 109.03}, "sites": [["Rb", "2a", 0, 0, 0], ["K", "2c", 0, 0, 0.5], ["Fe", "4i", 0.3745, 0, 0.1986], ["I", "4i", 0.2505, 0, 0.3653], ["I", "4i", 0.2661, 0, 0.9162], ["I", "8j", 0.0075, 0.288, 0.2651]], "relaxed_in": "r²SCAN+U+rVV10 (U = 2.5 eV on Fe)", "starting_structure": "a calculated one from the Alexandria database"}, "ground_state": {"method": "r²SCAN+U+rVV10", "program": "dft", "energy_above_hull_meV_per_atom": 96, "magnetic_order": "antiferromagnetic"}, "notes_on_the_results": {"notes": ["In the calculated order, spins are opposed in all of the Fe–Fe pairs at 5.48 Å and in all at 5.63 Å. The real crystal's pattern can be another.", "It isn't an altermagnet, since a translation takes one spin's atoms to the other's, which makes the two spins' bands the same at every k-point. None of the orders that were searched is one.", "The remaining notes are on the crystal's structure and ground state.", "The crystal's relaxation began in space group P-3m1 with 12 atoms in the primitive cell, and didn't keep that symmetry.", "Against the structure on which the magnetic orders were first compared, the lowest one's relaxation strains the crystal by up to 28.1% and shifts atoms by up to 1.46 Å.", "The ground state's band edges weren't searched for again with spin–orbit coupling, so its gap with that may be too wide."]}}